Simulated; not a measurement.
{"formula": "MoSe2", "space_group": "P6_3/mmc", "property": "a dopant's or impurity's charge states, levels and formation energy", "of": {"defect": "Ir on Mo's site"}, "series": ["Guests on Mo's site in MoSe2 (P6_3/mmc)", "Ir on Mo's site in different crystals"], "results": {"r²SCAN+rVV10": {"method": {"name": "r²SCAN+rVV10 supercell at one k-point, searched from several starting structures in PBEsol, corrected for its size, and set against HSE06's band edges, with the energies of the states that are stable or nearly so from a larger supercell of 114 atoms at four k-points", "program": "VASP 6.6.1 for the supercells and the alignment of the band edges, and our DFT code for the host's permittivities, gap in HSE06 and competing phases, with our own scripts for the search, the relaxations and the size correction", "known_error": "As it's run here, against 33 measured levels of 4d and 5d metals on a site (21 in Si or Ge), this method was 0.18 eV off on average, or 14% of the gap (35% at worst), and mostly too high, where guessing mid-gap is 26% off. Any that it didn't find in the gap (5) count as at its edge. That passed our mark. The tests of the method as it's run here weren't blind: the calculation, and our rules for which values count, were refined after results on those cases had been seen, though nothing was fitted to them. Formation energies were checked only for 8 interstitial 3d metals in Si, and were 0.43 eV (16%) from measured ones on average, and mostly too low.", "formation_energies": "They are VASP's, all raised by 0.02 eV, which is our DFT code's difference from it on single points at a charge of 0, each with its own elements. That is because VASP's PAW files here are lighter."}, "values": {"host_band_gap_in_HSE06_eV": 1.39, "stable_charges": [1, 0, -1], "further_charges_may_be_stable": true, "transition_levels": [{"charges": "+1/0", "above_valence_band_eV": 0.66, "below_conduction_band_eV": 0.73}, {"charges": "0/-1", "above_valence_band_eV": 1.09, "below_conduction_band_eV": 0.31}], "formation_energy_with_fermi_level_at_valence_band_top_eV": {"+1": 1.71, "0": 2.38, "-1": 3.46}, "formation_energy_with_fermi_level_in_mid_gap_eV": 2.38, "growth_for_these_energies": {"favours_the_defect": "most", "chemical_potentials_from_elements_at_0_K_eV": {"Ir": -0.94, "Mo": -1.97}, "in_equilibrium_with": ["solid IrSe₂ from the Materials Project"]}, "unpaired_electrons": {"+1": 0, "0": 1, "-1": 0}, "capture_of_a_carrier": {"check_of_the_relaxation_energy": {"method": "r²SCAN+rVV10 in VASP, on its own structures, corrected for each cell's size", "in_the_first_supercell_at_one_k_point_eV": 0.08, "in_114_atoms_with_four_k_points_eV": 0.06}, "charge_before": 1, "captures": "electron", "zero_phonon_line_eV": 0.73, "relaxation_energy_eV": 0.08, "mean_phonon_energy_meV": null, "huang_rhys_factor": null, "classical_barrier_to_nonradiative_capture_eV": null, "emission_peak_if_radiative_eV": 0.65, "emission_width_at_300_K_eV": 0.15}}, "bader_charges": {"method": "Bader's partition of r²SCAN+rVV10's density in our DFT code, on VASP's structures and spins, in units of e. They are usually much smaller than formal charges.", "by_the_cell's_charge": {"+2": {"guest": 0.05, "atom_that_it_replaces": 1.07, "nearest_neighbours": [{"element": "Se", "count": 6, "mean_charge": -0.29, "in_the_perfect_crystal": -0.53}]}, "+1": {"guest": 0.04, "atom_that_it_replaces": 1.07, "nearest_neighbours": [{"element": "Se", "count": 6, "mean_charge": -0.32, "in_the_perfect_crystal": -0.53}]}, "0": {"guest": 0.06, "atom_that_it_replaces": 1.07, "nearest_neighbours": [{"element": "Se", "count": 6, "mean_charge": -0.36, "in_the_perfect_crystal": -0.53}]}, "−1": {"guest": -0.01, "atom_that_it_replaces": 1.07, "nearest_neighbours": [{"element": "Mo", "count": 1, "mean_charge": 1.08, "in_the_perfect_crystal": 1.07}, {"element": "Se", "count": 5, "mean_charge": -0.41, "in_the_perfect_crystal": -0.53}]}, "−2": {"guest": -0.01, "atom_that_it_replaces": 1.07, "nearest_neighbours": [{"element": "Mo", "count": 2, "mean_charge": 1.08, "in_the_perfect_crystal": 1.07}, {"element": "Se", "count": 5, "mean_charge": -0.44, "in_the_perfect_crystal": -0.53}]}}}, "second_code": {"method": "Our DFT code repeated the stable states in r²SCAN+rVV10 as single points on VASP's structures and spins, with its own PAW files and its own energies of the elements. It then searched each for a lower electronic state, with the spin free and the atoms held. The structures, the band edges, any change in a larger supercell and any hydrogen-like estimate are taken from the first calculation, so those aren't checked.", "levels_above_valence_band": {"(+1/0)": {"VASP_eV": 0.66, "dft_eV": 0.67, "difference_as_percent_of_the_gap": 0.6}, "(0/−1)": {"VASP_eV": 1.09, "dft_eV": 1.1, "difference_as_percent_of_the_gap": 0.9}}, "formation_energy_from_the_elements_in_mid_gap": {"VASP_eV": 3.39, "dft_eV": 3.4, "difference_as_percent": 0.5}, "search_by_charge": {"+2": "It found no state more than 0.05 eV lower.", "+1": "It found no state more than 0.05 eV lower.", "0": "It found no state more than 0.05 eV lower.", "−1": "It found no state more than 0.05 eV lower.", "−2": "It found no state more than 0.05 eV lower."}}, "g0w0": {"method": "Our DFT code ran G₀W₀ from r²SCAN, without spin–orbit coupling, on the host's own cell, with a k-mesh of 5×5×2, and on the defect's closed shells, with the supercell's 54 sites and one k-point. A closed shell's quasiparticle gives the level with the atoms held, and our own code corrects that for the cell's size, taking its charge as a point. It also adds the change that treating the layers as dielectric slabs makes to r²SCAN+rVV10's level in that cell. VASP's energy of the relaxation that follows is added where an electron leaves, and subtracted where one arrives. A level that takes several electrons at once is the mean of its steps. These levels weren't converged in the cell's size or checked against measurements, and a d or f level can depend strongly on the functional from which G₀W₀ starts.", "host's_gap_eV": 1.3, "levels": {"(+1/0)": {"r²SCAN+rVV10's_level_as_percent_of_HSE06's_gap": 48, "G₀W₀'s_level_above_its_valence_band_eV": 0.58, "as_percent_of_its_gap": 44, "steps": [{"from_charge": 1, "to_charge": 0, "G₀W₀'s_level_with_the_atoms_held_eV": 0.74, "r²SCAN+rVV10's_relaxation_energy_eV": 0.08, "change_in_a_larger_supercell_eV": -0.08}]}, "(0/−1)": {"r²SCAN+rVV10's_level_as_percent_of_HSE06's_gap": 78, "G₀W₀'s_level_above_its_valence_band_eV": 1.07, "as_percent_of_its_gap": 83, "steps": [{"from_charge": -1, "to_charge": 0, "G₀W₀'s_level_with_the_atoms_held_eV": 0.66, "r²SCAN+rVV10's_relaxation_energy_eV": 0.41, "change_in_a_larger_supercell_eV": 0.01}]}}}}, "HSE06": {"method": {"name": "HSE06 supercell at one k-point, with the atoms relaxed from where r²SCAN+rVV10 left them after a search in PBEsol, and corrected for its size, with r²SCAN+rVV10's changes of energy in a larger supercell of 114 atoms at four k-points", "program": "Our DFT code, after the semilocal runs in VASP 6.6.1, with our own scripts for the search, the relaxations and the size correction", "known_error": "As it's run here, against 33 measured levels of 4d and 5d metals on a site (21 in Si or Ge), this method was 0.12 eV off on average, or 10% of the gap (32% at worst), and mostly too high, where guessing mid-gap is 26% off. Any that it didn't find in the gap (6) count as at its edge. That passed our mark. The tests of the method as it's run here weren't blind: the calculation, and our rules for which values count, were refined after results on those cases had been seen, though nothing was fitted to them."}, "values": {"host_band_gap_eV": 1.41, "stable_charges": [1, 0, -1], "further_charges_may_be_stable": true, "transition_levels": [{"charges": "+1/0", "above_valence_band_eV": 0.6, "below_conduction_band_eV": 0.81}, {"charges": "0/-1", "above_valence_band_eV": 1.09, "below_conduction_band_eV": 0.32}], "capture_of_a_carrier": {"check_of_the_relaxation_energy": {"method": "r²SCAN+rVV10 in VASP, on its own structures, corrected for each cell's size", "in_the_first_supercell_at_one_k_point_eV": 0.08, "in_114_atoms_with_four_k_points_eV": 0.06}, "charge_before": 1, "captures": "electron", "zero_phonon_line_eV": 0.81, "relaxation_energy_eV": 0.08, "mean_phonon_energy_meV": null, "huang_rhys_factor": null, "classical_barrier_to_nonradiative_capture_eV": null, "emission_peak_if_radiative_eV": 0.73, "emission_width_at_300_K_eV": 0.15}}}, "DD-RSH-CAM": {"method": {"name": "DD-RSH-CAM supercell at one k-point, with the atoms relaxed from where r²SCAN+rVV10 left them after a search in PBEsol, and corrected for its size, with r²SCAN+rVV10's changes of energy in a larger supercell of 114 atoms at four k-points", "program": "Our DFT code, after the semilocal runs in VASP 6.6.1, with our own scripts for the search, the relaxations and the size correction", "known_error": "As it's run here, against 31 measured levels of 4d and 5d metals on a site (21 in Si or Ge), this method was 0.17 eV off on average, or 13% of the gap (32% at worst), and mostly too high, where guessing mid-gap is 25% off. Any that it didn't find in the gap (6) count as at its edge. That passed our mark. It gave no value for 2 more. The tests of the method as it's run here weren't blind: the calculation, and our rules for which values count, were refined after results on those cases had been seen, though nothing was fitted to them."}, "values": {"host_band_gap_eV": 1.38, "stable_charges": [1, 0, -1], "further_charges_may_be_stable": true, "transition_levels": [{"charges": "+1/0", "above_valence_band_eV": 0.56, "below_conduction_band_eV": 0.83}, {"charges": "0/-1", "above_valence_band_eV": 1.08, "below_conduction_band_eV": 0.3}], "capture_of_a_carrier": {"check_of_the_relaxation_energy": {"method": "r²SCAN+rVV10 in VASP, on its own structures, corrected for each cell's size", "in_the_first_supercell_at_one_k_point_eV": 0.08, "in_114_atoms_with_four_k_points_eV": 0.06}, "charge_before": 1, "captures": "electron", "zero_phonon_line_eV": 0.83, "relaxation_energy_eV": 0.08, "mean_phonon_energy_meV": null, "huang_rhys_factor": null, "classical_barrier_to_nonradiative_capture_eV": null, "emission_peak_if_radiative_eV": 0.75, "emission_width_at_300_K_eV": 0.15}}}}, "agreement": "The functionals r²SCAN+rVV10, HSE06 and DD-RSH-CAM agree that this defect can turn positive (a donor level) or negative (an acceptor level), and that it is stable at a charge of +1, 0 and −1. A level counts here however deep it is, and needn't dope the crystal. Further charges may be stable in each. Of the levels that can be compared, (+1/0) differs most: r²SCAN+rVV10, HSE06 and DD-RSH-CAM put it 47%, 43% and 41% of the way up their gaps, and differ by 6% of the gap. These results aren't independent: the hybrids start from r²SCAN+rVV10's structures and spins, or from each other's, and try no other charge, and r²SCAN+rVV10 takes HSE06's band edges.", "formation_energy_from_the_elements_in_mid_gap": {"about": "The guest comes from its element at 0 K, and any atom that it replaces returns to its own, so no compound limits their chemical potentials. The Fermi level is in the middle of HSE06's gap, and each method has its own lowest charge there. The elements have r²SCAN's structures and magnetic orders in each method, but for weak moments and moves worth under 0.05 eV, and any change that r²SCAN found in a larger supercell is added in each. Unless it's noted otherwise, the r²SCAN and rev-vdW-DF2 values are VASP's, shifted by our DFT code's difference from it on single points in r²SCAN. The HSE06 value comes from the same code and supercells as its levels, with no dispersion forces. The rev-vdW-DF2 value comes from single points in VASP on r²SCAN's structures and spins, at each charge within 0.5 eV of the lowest in r²SCAN. HSE06's and rev-vdW-DF2's formation energies haven't been checked against measurements. The charge in mid-gap is 0 in r²SCAN+rVV10, 0 in HSE06, +1 in rev-vdW-DF2. HSE06's value rests on elemental Ir and Mo, and a hybrid is poorly suited to a metal with partly filled d bands.", "r²SCAN+rVV10": {"program": "VASP, shifted towards our DFT code", "charge": 0, "energy_eV": 3.4}, "HSE06": {"program": "our DFT code", "charge": 0, "energy_eV": 3.15, "by_charge_with_fermi_level_at_valence_band_top_eV": {"+1": 2.54, "0": 3.15, "−1": 4.24}}, "rev-vdW-DF2": {"program": "VASP, shifted towards our DFT code", "charge": 1, "energy_eV": 3.3}, "agreement": {"on_the_sign": "they agree", "spread_eV": 0.25, "spread_as_percent_of_the_mean_size": 8}}, "explaining_quantities": {"about": "These are for the first supercell, and the charges that came out stable, except those whose energy is only an estimate. Each functional relaxes from the last one's structure, and stops once it's predicted to gain under 8 meV more (16 in r²SCAN, after its first step), so distances may be a few hundredths of an Å off its own minimum, or still the last one's. One k-point can split bonds that should be equal, by as much as 6% for a soft centre in a narrow gap, and so a splitting of that size doesn't show a real distortion. A guest's move off its site may be false too. Orbitals are Kohn–Sham ones at the supercell's one k-point, which misses the band edges, and count from that functional's own valence-band top with no correction for the cell's charge, so they aren't transition levels. The nearest atoms needn't all be bonded.", "host_band_edges_on_r²SCAN+rVV10's_structure_with_the_mean_potentials_aligned": {"r²SCAN+rVV10": {"valence_band_top_eV": 0.0, "conduction_band_bottom_eV": 0.98}, "HSE06": {"valence_band_top_eV": -0.24, "conduction_band_bottom_eV": 1.15}}, "host_static_permittivity_in_r²SCAN_principal_values": [6.8, 16.4, 16.4], "r²SCAN+rVV10": {"moments_and_shares": "within VASP's atomic spheres", "nearest_atoms_of_the_replaced_atom_Å": {"Se": [2.52, 2.52, 2.53, 2.53, 2.53, 2.53]}, "by_charge": {"+2": {"is_settled": false, "no_atom_moved_in_this_functional": true, "nearest_atoms_Å": {"Se": [2.47, 2.47, 2.53, 2.53, 2.53, 2.53]}, "guest_off_its_site_Å": 0.21, "largest_move_of_a_host_atom_Å": 0.11, "the_cell's_moment_μB": 1, "moment_on_the_guest_μB": 0.11, "highest_filled_orbital": {"eV": -0.26, "percent_on_the_guest": 1}, "lowest_empty_orbital": {"eV": -0.05, "percent_on_the_guest": 13}}, "+1": {"no_atom_moved_in_this_functional": true, "nearest_atoms_Å": {"Se": [2.45, 2.45, 2.53, 2.53, 2.54, 2.54], "Mo": [3.06]}, "guest_off_its_site_Å": 0.31, "largest_move_of_a_host_atom_Å": 0.16, "the_cell's_moment_μB": 0, "highest_filled_orbital": {"eV": -0.17, "percent_on_the_guest": 9}, "lowest_empty_orbital": {"eV": 0.5, "percent_on_the_guest": 18}}, "0": {"no_atom_moved_in_this_functional": true, "nearest_atoms_Å": {"Se": [2.46, 2.46, 2.52, 2.52, 2.52, 2.52], "Mo": [3.06]}, "guest_off_its_site_Å": 0.31, "largest_move_of_a_host_atom_Å": 0.17, "the_cell's_moment_μB": 1, "moment_on_the_guest_μB": 0.16, "highest_filled_orbital": {"eV": 0.54, "percent_on_the_guest": 17}, "lowest_empty_orbital": {"eV": 0.9, "percent_on_the_guest": 18}}, "-1": {"no_atom_moved_in_this_functional": true, "nearest_atoms_Å": {"Se": [2.41, 2.43, 2.46, 2.49, 2.54], "Mo": [2.83, 2.96]}, "guest_off_its_site_Å": 0.63, "largest_move_of_a_host_atom_Å": 0.37, "the_cell's_moment_μB": 0, "highest_filled_orbital": {"eV": 0.46, "percent_on_the_guest": 13}, "lowest_empty_orbital": {"eV": 1.07, "percent_on_the_guest": 13}}, "-2": {"is_settled": false, "no_atom_moved_in_this_functional": true, "nearest_atoms_Å": {"Se": [2.42, 2.44, 2.45, 2.46, 2.54], "Mo": [2.82, 2.89]}, "guest_off_its_site_Å": 0.67, "largest_move_of_a_host_atom_Å": 0.41, "the_cell's_moment_μB": 1, "moment_on_the_guest_μB": 0.13, "highest_filled_orbital": {"eV": 0.92, "percent_on_the_guest": 14}, "lowest_empty_orbital": {"eV": 1.23, "percent_on_the_guest": 6}}}}, "HSE06": {"moments_and_shares": "Hirshfeld's and Voronoi's, in our DFT code", "nearest_atoms_of_the_replaced_atom_Å": {"Se": [2.51, 2.51, 2.51, 2.51, 2.52, 2.52]}, "by_charge": {"+2": {"is_settled": false, "nearest_atoms_Å": {"Se": [2.45, 2.45, 2.51, 2.51, 2.51, 2.52]}, "guest_off_its_site_Å": 0.21, "largest_move_of_a_host_atom_Å": 0.1, "the_cell's_moment_μB": 1, "moment_on_the_guest_μB": 0.11, "highest_filled_orbital": {"eV": -0.27, "percent_on_the_guest": 0}, "lowest_empty_orbital": {"eV": 0.27, "percent_on_the_guest": 11}}, "+1": {"nearest_atoms_Å": {"Se": [2.43, 2.43, 2.51, 2.51, 2.52, 2.52]}, "guest_off_its_site_Å": 0.31, "largest_move_of_a_host_atom_Å": 0.16, "the_cell's_moment_μB": 0, "highest_filled_orbital": {"eV": -0.28, "percent_on_the_guest": 3}, "lowest_empty_orbital": {"eV": 0.89, "percent_on_the_guest": 14}}, "0": {"nearest_atoms_Å": {"Se": [2.44, 2.44, 2.5, 2.5, 2.5, 2.5]}, "guest_off_its_site_Å": 0.31, "largest_move_of_a_host_atom_Å": 0.16, "the_cell's_moment_μB": 1, "moment_on_the_guest_μB": 0.15, "highest_filled_orbital": {"eV": 0.47, "percent_on_the_guest": 12}, "lowest_empty_orbital": {"eV": 1.37, "percent_on_the_guest": 13}}, "-1": {"nearest_atoms_Å": {"Se": [2.39, 2.41, 2.44, 2.47, 2.53], "Mo": [2.83, 2.97]}, "guest_off_its_site_Å": 0.63, "largest_move_of_a_host_atom_Å": 0.37, "the_cell's_moment_μB": 0, "highest_filled_orbital": {"eV": 0.42, "percent_on_the_guest": 8}, "lowest_empty_orbital": {"eV": 1.53, "percent_on_the_guest": 10}}, "-2": {"is_settled": false, "nearest_atoms_Å": {"Se": [2.39, 2.42, 2.43, 2.44, 2.53], "Mo": [2.81, 2.89]}, "guest_off_its_site_Å": 0.68, "largest_move_of_a_host_atom_Å": 0.42, "the_cell's_moment_μB": 1, "moment_on_the_guest_μB": 0.13, "highest_filled_orbital": {"eV": 0.87, "percent_on_the_guest": 10}, "lowest_empty_orbital": {"eV": 1.62, "percent_on_the_guest": 0}}}}, "DD-RSH-CAM": {"moments_and_shares": "Hirshfeld's and Voronoi's, in our DFT code", "nearest_atoms_of_the_replaced_atom_Å": {"Se": [2.51, 2.51, 2.52, 2.52, 2.52, 2.52]}, "by_charge": {"+2": {"is_settled": false, "nearest_atoms_Å": {"Se": [2.45, 2.45, 2.51, 2.51, 2.52, 2.52]}, "guest_off_its_site_Å": 0.21, "largest_move_of_a_host_atom_Å": 0.1, "the_cell's_moment_μB": 1, "moment_on_the_guest_μB": 0.11, "highest_filled_orbital": {"eV": -0.26, "percent_on_the_guest": 0}, "lowest_empty_orbital": {"eV": 0.31, "percent_on_the_guest": 10}}, "+1": {"nearest_atoms_Å": {"Se": [2.43, 2.43, 2.51, 2.52, 2.52, 2.52]}, "guest_off_its_site_Å": 0.31, "largest_move_of_a_host_atom_Å": 0.16, "the_cell's_moment_μB": 0, "highest_filled_orbital": {"eV": -0.26, "percent_on_the_guest": 3}, "lowest_empty_orbital": {"eV": 0.87, "percent_on_the_guest": 13}}, "0": {"nearest_atoms_Å": {"Se": [2.44, 2.44, 2.5, 2.5, 2.5, 2.51]}, "guest_off_its_site_Å": 0.31, "largest_move_of_a_host_atom_Å": 0.16, "the_cell's_moment_μB": 1, "moment_on_the_guest_μB": 0.15, "highest_filled_orbital": {"eV": 0.42, "percent_on_the_guest": 12}, "lowest_empty_orbital": {"eV": 1.33, "percent_on_the_guest": 13}}, "-1": {"nearest_atoms_Å": {"Se": [2.39, 2.41, 2.44, 2.47, 2.53], "Mo": [2.84, 2.97]}, "guest_off_its_site_Å": 0.63, "largest_move_of_a_host_atom_Å": 0.36, "the_cell's_moment_μB": 0, "highest_filled_orbital": {"eV": 0.43, "percent_on_the_guest": 8}, "lowest_empty_orbital": {"eV": 1.49, "percent_on_the_guest": 10}}, "-2": {"is_settled": false, "nearest_atoms_Å": {"Se": [2.4, 2.42, 2.43, 2.45, 2.53], "Mo": [2.82, 2.89]}, "guest_off_its_site_Å": 0.67, "largest_move_of_a_host_atom_Å": 0.41, "the_cell's_moment_μB": 1, "moment_on_the_guest_μB": 0.13, "highest_filled_orbital": {"eV": 0.79, "percent_on_the_guest": 10}, "lowest_empty_orbital": {"eV": 1.61, "percent_on_the_guest": 0}}}}}, "structure": {"host": {"relaxed_in": "r²SCAN+rVV10", "relaxed_by": "our DFT code", "cell": {"a": 3.305, "c": 13.093}, "sites": [["Mo", "2c", "1/3", "2/3", 0.25], ["Se", "4f", "1/3", "2/3", 0.6234]], "starting_structure": "a calculated one from the Materials Project"}, "defect_in_r²SCAN+rVV10": {"supercell_vectors_Å": [[9.916, 0.0, 0.0], [4.958, 8.588, 0.0], [0.0, 0.0, 13.093]], "the_16_nearest_atoms_from_the_guest_by_charge_Å": {"+2, not settled": [["Se", 0.0, 1.8, 1.69], ["Se", 0.0, 1.8, -1.7], ["Se", -1.57, -1.17, 1.59], ["Se", -1.57, -1.17, -1.6], ["Se", 1.58, -1.17, -1.59], ["Se", 1.58, -1.18, 1.59], ["Mo", 1.64, 2.68, 0.0], ["Mo", -1.64, 2.69, 0.0], ["Mo", -3.3, -0.21, 0.0], ["Mo", 3.3, -0.21, 0.0], ["Mo", -1.64, -3.17, -0.01], ["Mo", 1.65, -3.18, -0.01], ["Se", -3.29, 1.69, 1.66], ["Se", -3.29, 1.69, -1.67], ["Se", 3.3, 1.69, 1.66], ["Se", 3.3, 1.69, -1.66]], "+1": [["Se", 0.0, 1.74, -1.72], ["Se", 0.0, 1.75, 1.72], ["Se", -1.53, -1.28, -1.56], ["Se", 1.53, -1.28, -1.56], ["Se", -1.54, -1.28, 1.56], ["Se", 1.54, -1.28, 1.57], ["Mo", 1.62, 2.59, 0.0], ["Mo", -1.62, 2.6, 0.0], ["Mo", 3.29, -0.32, 0.0], ["Mo", -3.3, -0.32, 0.0], ["Mo", -1.63, -3.31, 0.0], ["Mo", 1.62, -3.32, 0.0], ["Se", -3.28, 1.58, 1.65], ["Se", -3.28, 1.58, -1.65], ["Se", 3.28, 1.58, 1.65], ["Se", 3.28, 1.58, -1.65]], "0": [["Se", 0.0, 1.75, 1.73], ["Se", 0.0, 1.75, -1.73], ["Se", -1.54, -1.25, -1.55], ["Se", -1.54, -1.25, 1.54], ["Se", 1.55, -1.25, -1.55], ["Se", 1.55, -1.25, 1.55], ["Mo", 1.63, 2.59, 0.0], ["Mo", -1.63, 2.6, 0.0], ["Mo", 3.36, -0.34, 0.0], ["Mo", -3.36, -0.33, 0.0], ["Mo", -1.63, -3.3, 0.0], ["Mo", 1.62, -3.31, 0.0], ["Se", -3.28, 1.58, 1.64], ["Se", -3.28, 1.58, -1.65], ["Se", 3.29, 1.58, 1.64], ["Se", 3.29, 1.58, -1.65]], "-1": [["Se", 1.68, -0.59, -1.63], ["Se", 1.48, -0.49, 1.87], ["Se", -1.95, -0.38, -1.45], ["Se", -1.76, -0.2, 1.75], ["Se", -0.29, 2.25, -1.13], ["Mo", 1.56, -2.35, 0.19], ["Mo", -1.89, -2.27, 0.22], ["Mo", 3.06, 0.46, 0.21], ["Se", -0.29, 2.67, 2.13], ["Se", -0.22, -3.29, -1.41], ["Mo", -3.62, 0.63, 0.24], ["Mo", 1.37, 3.42, 0.35], ["Se", -0.2, -3.23, 1.85], ["Mo", -1.98, 3.44, 0.36], ["Se", 2.99, 2.45, -1.36], ["Se", 3.03, 2.4, 1.91]], "-2, not settled": [["Se", 1.75, -0.51, -1.59], ["Se", -1.92, -0.33, -1.47], ["Se", 1.55, -0.38, 1.85], ["Se", -1.72, -0.16, 1.75], ["Se", -0.17, 2.29, -1.08], ["Mo", 1.64, -2.28, 0.2], ["Mo", -1.85, -2.22, 0.22], ["Mo", 3.19, 0.54, 0.22], ["Se", -0.18, 2.71, 2.13], ["Se", -0.14, -3.21, -1.39], ["Mo", -3.57, 0.68, 0.24], ["Se", -0.13, -3.15, 1.86], ["Mo", 1.48, 3.55, 0.36], ["Mo", -1.87, 3.5, 0.37], ["Se", 3.08, 2.52, -1.35], ["Se", 3.13, 2.48, 1.91]]}}}, "notes": {"on all the methods": ["Charges from +3 to −3 were calculated, in a supercell of 54 atoms whose images lie 9.9 Å apart. There, at one mean-value k-point, away from Γ, VASP relaxed 96 defect structures with PBEsol, and then, with r²SCAN+rVV10, the best at each charge that the defect held. A relaxation stops, often at its first step in the second functional, once it is predicted to gain under 4 meV more in the first or 8 meV in the second (16 after its first step), and that gain is counted. One that runs out of steps may have up to 50 meV left. The size correction (after Kumagai and Oba) uses a static permittivity of 6.8 to 16.4 by axis. That correction takes the crystal as uniform, and served for the search's comparisons of sites, structures and spins in PBEsol and r²SCAN+rVV10, and for relaxation energies. For the formation energies and levels it was then replaced, in each functional and supercell, by a like correction for a Gaussian charge in a stack of dielectric slabs, one for each layer, with 0.6 Å of vacuum between them and the same overall permittivities. That includes a dipole across the nearest gap between layers, whose size was matched to the far atoms' potentials. None of the tests against measurements used the slabs. Of the structures in PBEsol, 52 began from random distortions, at charges of +2, +1, 0, −1 and −2, and one of these came to no usable end. Where PBEsol left other forms near the best there, the lowest few were relaxed in r²SCAN+rVV10 too. Last, eight in PBEsol began from the best structure of a nearby charge. That stage found no clearly lower state that is counted. Since the first supercell's size can decide between close structures, three more of them, at charges of +1, −1 and −2, were relaxed in r²SCAN+rVV10 in a larger one too. No clearly lower state came of that.", "Only the nearest neighbours are listed, so longer bonds may be left out.", "Every value leaves out spin–orbit coupling, which in r²SCAN+rVV10 hardly changes the host's gap. It is strong in the 5d shell of Ir, so any level or spin that involves that shell is less sure.", "The host was relaxed with its symmetry kept. On a coarser k-mesh that both codes took, VASP's gap with the supercell's PAW files differs from our DFT code's in HSE06 by −0.001 eV (−0.1%), and in DD-RSH-CAM by +0.014 eV (+1.0%).", "DD-RSH-CAM's share of exact exchange comes from the electronic permittivity in r²SCAN, and wasn't made self-consistent. Fitted to the screening in the random-phase approximation on r²SCAN's bands, its inverse range is 1.35 Å⁻¹.", "The search can still miss a lower structure. In 91 settled defects of a random sample, twelve further random starting structures at each charge that they held lowered the least energy at some Fermi level by over 0.1 eV in 11, in r²SCAN's first supercell. The median of those falls was 0.4 eV (17% of the gap), and the largest 1.9 eV. Counting unstable charges too, 27 of 424 states fell by over 0.1 eV. This record's values include no such further random structures.", "To scale any error here, 0.1 eV is 7.2% of this crystal's gap in HSE06. The tests and other runs of ours that the methods' notes cite mostly used earlier builds of the programs."], "on r²SCAN+rVV10": ["Aligned by the mean electrostatic potential, HSE06's valence-band top lies 0.24 eV below r²SCAN+rVV10's, and its conduction-band bottom 0.18 eV above r²SCAN+rVV10's, whose gap is 0.98 eV with the supercell's settings. Unless it is said below, a deep level stays put while those edges move, so its depth changes by that edge's shift.", "With r²SCAN+rVV10, VASP also relaxed the states that are stable or nearly so in a larger supercell, of 114 atoms whose images lie 14.4 Å apart, and corrected them likewise. That changed their energies by +0.16 eV at +2, +0.20 eV at +1, +0.12 eV at 0, +0.13 eV at −1 and +0.03 eV at −2. In that cell they and the perfect crystal were last relaxed with four k-points in place of one, which by itself changed their energies by up to 0.03 eV. The results include those changes, while the structures and the relaxation that follows a capture are the first cell's. Any other charge takes the change of the nearest one that was repeated. Counting from the valence-band top, the first cell alone gave (+2/+1) at 0.12 eV; (+1/0) at 0.75 eV; (0/−1) at 1.08 eV; (−1/−2) at 1.35 eV. Not all of that is settled. A still larger cell might move (−1/−2) and the formation energy by up to as much again, either way.", "At a charge of −1, it has 5 Se at 2.41 to 2.54 Å and 1 Mo at 2.83 Å, where Mo had 6 Se at 2.53 Å (of which 1 Se is now 3.43 Å away), and lies 0.6 Å off the site. At a charge of −2, with one unpaired electron and 51% of the atoms' spin on one Mo, it has 5 Se at 2.42 to 2.54 Å and 2 Mo at 2.82 to 2.89 Å, where Mo had 6 Se at 2.53 Å (of which 1 Se is now 3.46 Å away), and lies 0.7 Å off the site. At a charge of 0, with one unpaired electron and 72% of the atoms' spin on two Mo and one Ir, it has 6 Se at 2.46 to 2.52 Å, where Mo had 6 Se at 2.53 Å, and lies 0.3 Å off the site. At a charge of +1, it has 6 Se at 2.45 to 2.54 Å, where Mo had 6 Se at 2.53 Å, and lies 0.3 Å off the site. At a charge of +2, with one unpaired electron and 65% of the atoms' spin on two Mo, it has 6 Se at 2.47 to 2.53 Å, where Mo had 6 Se at 2.53 Å.", "At a charge of +1 the defect can capture an electron from the conduction-band bottom, which frees 0.73 eV. The atoms then move, by 1.3 amu^½ Å in mass-weighted distance, and give 0.08 eV to phonons, so the emission peaks at 0.65 eV. They relax too little within the cell for the phonons' energy to be told from noise, but by a classical estimate the band is 0.15 eV wide at half its height at 300 K. As it came, that energy is 23 meV, for a Huang–Rhys factor of 3.4, which is only for information. The two states' parabolas cross 1.3 eV up, which is the classical barrier to capture without light. Any error in HSE06's gap passes into these energies. This isn't the light of a transition within Ir's own d or f shells, which wasn't calculated. With so little relaxation the barrier can't be told from noise either. In our tests of an earlier version of this method in GaN, emission peaks were 0.15 to 0.9 eV too low, or 4 to 26% of its gap.", "Each layer's mean position in its plane was held, since in a supercell one defect can make whole layers slide, as it couldn't in a large crystal. Where Ir has a partly filled d or f shell, its levels are less sure, since r²SCAN misplaces such a shell. No sure result came of the search for a distortion that traps a hole at a charge of −1, so a lower state at a charge of 0 may have been missed.", "At a charge of +2 the last hole lies on the host, is repelled by the defect, and is bound by less than the valence-band top moves from r²SCAN to HSE06, so that charge isn't counted. At a charge of −2 the last electron lies on the host, is repelled by the defect, and is bound by less than the conduction-band bottom moves from r²SCAN to HSE06, so that charge isn't counted. Whether a charge more positive than +1 is stable isn't known, since that turns on an energy that this method can't give. Whether a charge more negative than −1 is stable isn't known, since that turns on an energy that this method can't give.", "These numbers aren't settled, and are only for information. With the Fermi level at the valence-band top, the formation energy came out at 2.39 eV at a charge of +3, 1.55 eV at +2, 4.72 eV at −2 and 6.76 eV at −3. Counted from the valence-band top, the runs put the level (+2/+1) at 0.17 eV and the level (−1/−2) at 1.25 eV.", "The chemical potentials rest on energies at 0 K in r²SCAN+rVV10, by our DFT code, of the elements, the host and any competing phases, each relaxed within its symmetry and searched for lower magnetic states in small cells. Those phases were picked from lists of known and predicted crystals by earlier calculations and learned potentials' estimates, so one may have been missed. Unmeasured cells that seem to be only the host with a little of the guest weren't counted.", "The formation energy depends only on the difference between the two chemical potentials, and other pairs may give the same."], "on HSE06": ["Our DFT code then relaxed the perfect cell and eleven of the defect's structures in HSE06, on the same lattice but without dispersion forces. The perfect cell's atoms moved by up to 0.02 Å, which gained 0.16 eV, and the defect's structures were given the same moves beforehand. The valence-band top and the gap of 1.41 eV are HSE06's by our DFT code for the crystal's own cell, whose atoms were relaxed likewise, but on a k-mesh and with its symmetry kept. That widened the gap by 0.02 eV.", "A charge of +2 or −2 isn't counted, since in r²SCAN the last carrier at +2 and −2 lies on the host, and is repelled by the defect.", "At each structure's end our DFT code searched for a lower electronic state, with the net spin free. The atoms were held in that search, so it can miss a state that is lower only once they have moved. At a charge of +3 it found a state 0.15 eV lower, with a net moment of 0.0 μB, which isn't counted, since a carrier is in a band or a wide orbital there, which gains too much by exchange with itself in so small a cell. At a charge of −3 the state that counts is that search's, with opposed moments and no net spin, and lies 0.09 eV below the state with no net spin from which the search began, which is part of its gain on relaxing.", "With r²SCAN+rVV10, VASP also relaxed the states that are stable or nearly so in a larger supercell, of 114 atoms whose images lie 14.4 Å apart, and corrected them likewise. That changed their energies by +0.16 eV at +2, +0.20 eV at +1, +0.12 eV at 0, +0.13 eV at −1 and +0.03 eV at −2. In that cell they and the perfect crystal were last relaxed with four k-points in place of one, which by itself changed their energies by up to 0.03 eV. HSE06 wasn't run in that cell, and its energies at those charges are given the same changes. A still larger cell might move a level by up to as much again, either way. Any other charge takes the change of the nearest one that was repeated.", "As the Fermi level rises through the gap, the defect's charge seems to go from +2 to +1, then 0, then −1, then −2. (+2/+1) isn't settled, and came out 0.07 eV above the valence-band top and 1.35 eV below the conduction-band bottom. (+1/0) lies 0.60 eV above the valence-band top and 0.81 eV below the conduction-band bottom. (0/−1) lies 1.09 eV above the valence-band top and 0.32 eV below the conduction-band bottom. (−1/−2) isn't settled, and came out 1.14 eV above the valence-band top and 0.27 eV below the conduction-band bottom.", "Counting from the valence-band top, the study from r²SCAN+rVV10's energies, in HSE06's gap of 1.39 eV on r²SCAN's structure, has (+2/+1) at 0.17 eV; (+1/0) at 0.66 eV; (0/−1) at 1.09 eV; (−1/−2) at 1.25 eV. Not all of that study's levels are settled.", "At a charge of −1, it has 5 Se at 2.39 to 2.53 Å and 1 Mo at 2.83 Å, where Mo had 6 Se at 2.51 Å (of which 1 Se is now 3.43 Å away), and lies 0.6 Å off the site. At a charge of 0, with one unpaired electron and 78% of the atoms' spin on four Mo and one Ir, it has 6 Se at 2.44 to 2.50 Å, where Mo had 6 Se at 2.51 Å, and lies 0.3 Å off the site. At a charge of −2, with one unpaired electron and 71% of the atoms' spin on three Mo, it has 5 Se at 2.39 to 2.53 Å and 2 Mo at 2.81 to 2.89 Å, where Mo had 6 Se at 2.51 Å (of which 1 Se is now 3.46 Å away), and lies 0.7 Å off the site. At a charge of +1, it has 6 Se at 2.43 to 2.52 Å, where Mo had 6 Se at 2.51 Å, and lies 0.3 Å off the site. At a charge of +2, with one unpaired electron and 63% of the atoms' spin on two Mo, it has 6 Se at 2.45 to 2.52 Å, where Mo had 6 Se at 2.51 Å.", "The defect's own relaxation in HSE06 gained 0.01 eV at +3, 0.01 eV at +2, 0.01 eV at +1, 0.01 eV at 0, 0.01 eV at −1, 0.02 eV at −2 and 0.11 eV at −3.", "At a charge of +1 the defect can capture an electron from the conduction-band bottom, which frees 0.81 eV. The atoms then move, by 1.3 amu^½ Å in mass-weighted distance, and give 0.08 eV to phonons, so the emission peaks at 0.73 eV. They relax too little within the cell for the phonons' energy to be told from noise, but by a classical estimate the band is 0.15 eV wide at half its height at 300 K. As it came, that energy is 26 meV, for a Huang–Rhys factor of 3.0, which is only for information. The two states' parabolas cross 1.8 eV up, which is the classical barrier to capture without light. Any error in HSE06's gap passes into these energies. This isn't the light of a transition within Ir's own d or f shells, which wasn't calculated. With so little relaxation the barrier can't be told from noise either. This hybrid's light, as it's calculated here, wasn't checked against measurement.", "Each layer's mean position in its plane was held, since in a supercell one defect can make whole layers slide, as it couldn't in a large crystal. Where Ir has a partly filled d or f shell, its levels are less sure, since its starting structures and spins come from semilocal functionals, and a hybrid too can misplace such a shell. That near the valence-band top, and at so high a charge, (+2/+1) may not lie in the gap at all, given the error of the correction for the cell's size. That near the conduction-band bottom, and at so high a charge, (−1/−2) may not lie in the gap at all, given the error of the correction for the cell's size. No sure result came of the search for a distortion that traps a hole at a charge of −1, so a lower state at a charge of 0 may have been missed."], "on DD-RSH-CAM": ["Our DFT code then relaxed the perfect cell and eleven of the defect's structures in DD-RSH-CAM, on the same lattice but without dispersion forces. The perfect cell's atoms moved by up to 0.02 Å, which gained 0.14 eV, and the defect's structures were given the same moves beforehand. The valence-band top and the gap of 1.38 eV are DD-RSH-CAM's by our DFT code for the crystal's own cell, whose atoms were relaxed likewise, but on a k-mesh and with its symmetry kept. That widened the gap by 0.02 eV. DD-RSH-CAM's share of exact exchange falls from 100% at short range to 8% at long range, which is the inverse of the crystal's electronic permittivity, and is half way between at 0.4 Å. Where a band edge is made of d levels whose shell isn't full, DD-RSH-CAM's gap can be far too wide: by 1 to 3 eV in the monoxides from MnO to NiO (Liu et al., 2020, J. Phys.: Condens. Matter 32, 015502). In our tests it is 0.7 eV too wide in TiO₂, whose shell is empty, and in LiCoO₂, whose cobalt has no moment, it is 6.5 eV where HSE06 gives 4.2.", "A charge of +2 or −2 isn't counted, since in r²SCAN the last carrier at +2 and −2 lies on the host, and is repelled by the defect.", "At each structure's end our DFT code searched for a lower electronic state, with the net spin free. The atoms were held in that search, so it can miss a state that is lower only once they have moved. At a charge of +3 it found a state 0.15 eV lower, with a net moment of 0.0 μB, which isn't counted, since a carrier is in a band or a wide orbital there, which gains too much by exchange with itself in so small a cell. At a charge of −3 the state that counts is that search's, with opposed moments and no net spin, and lies 0.13 eV below the state with no net spin from which the search began, which is part of its gain on relaxing.", "With r²SCAN+rVV10, VASP also relaxed the states that are stable or nearly so in a larger supercell, of 114 atoms whose images lie 14.4 Å apart, and corrected them likewise. That changed their energies by +0.16 eV at +2, +0.20 eV at +1, +0.12 eV at 0, +0.13 eV at −1 and +0.03 eV at −2. In that cell they and the perfect crystal were last relaxed with four k-points in place of one, which by itself changed their energies by up to 0.03 eV. DD-RSH-CAM wasn't run in that cell, and its energies at those charges are given the same changes. A still larger cell might move a level by up to as much again, either way. Any other charge takes the change of the nearest one that was repeated.", "As the Fermi level rises through the gap, the defect's charge seems to go from +2 to +1, then 0, then −1, then −2. (+2/+1) isn't settled, and came out 0.08 eV above the valence-band top and 1.30 eV below the conduction-band bottom. (+1/0) lies 0.56 eV above the valence-band top and 0.83 eV below the conduction-band bottom. (0/−1) lies 1.08 eV above the valence-band top and 0.30 eV below the conduction-band bottom. (−1/−2) isn't settled, and came out 1.09 eV above the valence-band top and 0.29 eV below the conduction-band bottom.", "Counting from the valence-band top, the study from r²SCAN+rVV10's energies, in HSE06's gap of 1.4 eV, has (+2/+1) at 0.17 eV; (+1/0) at 0.66 eV; (0/−1) at 1.09 eV; (−1/−2) at 1.25 eV. That puts (+2/+1) 1.23 eV, (+1/0) 0.73 eV, (0/−1) 0.31 eV and (−1/−2) 0.14 eV below HSE06's conduction-band bottom. Not all of that study's levels are settled.", "At a charge of −1, it has 5 Se at 2.39 to 2.53 Å and 1 Mo at 2.84 Å, where Mo had 6 Se at 2.51 Å (of which 1 Se is now 3.43 Å away), and lies 0.6 Å off the site. At a charge of 0, with one unpaired electron and 73% of the atoms' spin on four Mo, it has 6 Se at 2.44 to 2.51 Å, where Mo had 6 Se at 2.51 Å, and lies 0.3 Å off the site. At a charge of −2, with one unpaired electron and 73% of the atoms' spin on three Mo, it has 5 Se at 2.40 to 2.53 Å and 2 Mo at 2.82 to 2.89 Å, where Mo had 6 Se at 2.51 Å (of which 1 Se is now 3.46 Å away), and lies 0.7 Å off the site. At a charge of +1, it has 6 Se at 2.43 to 2.52 Å, where Mo had 6 Se at 2.51 Å, and lies 0.3 Å off the site. At a charge of +2, with one unpaired electron and 62% of the atoms' spin on two Mo, it has 6 Se at 2.45 to 2.52 Å, where Mo had 6 Se at 2.51 Å.", "The defect's own relaxation in DD-RSH-CAM gained 0.00 eV at +3, 0.00 eV at +2, 0.00 eV at +1, 0.01 eV at 0, 0.01 eV at −1, 0.02 eV at −2 and 0.14 eV at −3.", "At a charge of +1 the defect can capture an electron from the conduction-band bottom, which frees 0.83 eV. The atoms then move, by 1.3 amu^½ Å in mass-weighted distance, and give 0.08 eV to phonons, so the emission peaks at 0.75 eV. They relax too little within the cell for the phonons' energy to be told from noise, but by a classical estimate the band is 0.15 eV wide at half its height at 300 K. As it came, that energy is 25 meV, for a Huang–Rhys factor of 3.1, which is only for information. The two states' parabolas cross 1.8 eV up, which is the classical barrier to capture without light. Any error in DD-RSH-CAM's gap passes into these energies. This isn't the light of a transition within Ir's own d or f shells, which wasn't calculated. With so little relaxation the barrier can't be told from noise either. This hybrid's light, as it's calculated here, wasn't checked against measurement.", "Each layer's mean position in its plane was held, since in a supercell one defect can make whole layers slide, as it couldn't in a large crystal. Where Ir has a partly filled d or f shell, its levels are less sure, since its starting structures and spins come from semilocal functionals, and a hybrid too can misplace such a shell. That near the valence-band top, and at so high a charge, (+2/+1) may not lie in the gap at all, given the error of the correction for the cell's size. That near the conduction-band bottom, and at so high a charge, (−1/−2) may not lie in the gap at all, given the error of the correction for the cell's size. No sure result came of the search for a distortion that traps a hole at a charge of −1, so a lower state at a charge of 0 may have been missed."]}, "run_times": ["HSE06 single point, with a search for lower states, in our DFT code, 2 runs (54 atoms): 570 to 1,475 s each on 8 vCPUs (AMD EPYC, Intel Xeon).", "HSE06 relaxation, with a search for lower states, in our DFT code, 12 runs (54 atoms): 230 to 8,226 s each on 8 vCPUs (AMD EPYC, Intel Xeon).", "HSE06 band edges of the host in our DFT code, 2 runs (6 atoms): 6 to 7 s each on 16 vCPUs (AMD EPYC, Intel Xeon).", "HSE06 relaxation of the host's own cell in our DFT code (6 atoms): 10 s on 8 vCPUs (AMD EPYC).", "DD-RSH-CAM single point, with a search for lower states, in our DFT code, 2 runs (54 atoms): 1,022 to 1,357 s each on 8 vCPUs (Intel Xeon).", "DD-RSH-CAM relaxation, with a search for lower states, in our DFT code, 12 runs (54 atoms): 297 to 3,545 s each on 8 vCPUs (AMD EPYC, Intel Xeon).", "DD-RSH-CAM band edges of the host in our DFT code, 2 runs (6 atoms): 10 to 11 s each on 16 vCPUs (Intel Xeon).", "DD-RSH-CAM relaxation of the host's own cell in our DFT code (6 atoms): 13 s on 8 vCPUs (AMD EPYC).", "HSE06 single point of a reference in our DFT code, 2 runs (1 atoms): 11 to 16 s each on 8 vCPUs (AMD EPYC).", "r²SCAN+rVV10 single point, with a search for lower states, in our DFT code, 6 runs (54 atoms): 178 to 369 s each on 8 vCPUs (Intel Xeon).", "r²SCAN+rVV10 single point of a reference in our DFT code, 2 runs (1 atoms): 4 to 10 s each on 8 vCPUs (AMD EPYC, Intel Xeon).", "G₀W₀ of the host in our DFT code (6 atoms): 32 s on 16 vCPUs (AMD EPYC).", "G₀W₀ of a doped supercell in our DFT code, 2 runs (54 atoms): 84 to 216 s each on 16 vCPUs (AMD EPYC, Intel Xeon)."]}